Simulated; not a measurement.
{"formula": "ScMn6GaSn5", "space_group": "P-6m2", "property": "relaxed structure and formation energy", "method": {"name": "r²SCAN", "program": "dft", "known_error": "On magnetic metals in our tests, it missed measured formation enthalpies by 0.08 eV per atom and volumes by 2% on average. Its competing phases and elements may have used any of our builds. Put on one zero, their energies agreed within 0.13 meV per atom in nine of ten, but about one magnetic run in fifty ended in another state."}, "notes": ["A learned potential took the relaxation's first steps, and DFT finished it. No distortion of lower symmetry was looked for, except any that an order of spins or orbitals brings, so the crystal may be unstable against one.", "The values with spin–orbit coupling rest on a further run, with no atom moved and the spins started along c. All the others leave it out.", "The hull is built from a list of measured and predicted phases of these elements, in the same method. Most of those were relaxed by a learned potential and then loosely by DFT, which in a few left the potential's cell as it was.", "In our tests the cohesive energies of 22 transition metals missed by 0.4 eV per atom on average, and a compound carries its elements' errors in proportion.", "The states at the Fermi level are averaged over about 0.1 eV.", "A label such as Sn1 counts that element's sites, in the structure's order.", "Our list of phases has no other structure of this formula, so none was compared.", "r²SCAN puts grey tin, the reference for Sn, about 0.1 eV per atom too far below white tin, the metal (against the real difference in Mehl et al., arXiv:2010.07168). So a metal's formation energy can be about 0.1 eV too high for each Sn atom, as our fit to measured intermetallics also finds, with a wide scatter. That changes its energy above the hull only where elemental Sn is a competing phase.", "A non-collinear magnetic order, of which none was calculated, may be lower.", "r²SCAN can give a metal moments that are too large, or that the real one lacks, and can choose the wrong order.", "r²SCAN's large moments on Mn made several metals' volumes over 5% too large in our tests."], "caution": "Some of these results are doubtful; see the notes after them.", "values": {"formation_energy_eV_per_atom": -0.177, "energy_above_hull_meV_per_atom": 9, "cohesive_energy_eV_per_atom": 3.45, "band_gap_eV": 0.0, "states_at_fermi_level_per_eV_per_atom": 0.61, "unenhanced_sommerfeld_coefficient_mJ_per_K2_per_mol_of_atoms": 1.45, "density_g_per_cm3": 7.28, "volume_Å3_per_atom": 18.22, "magnetic_order": "antiferromagnetic", "kind_of_order_is_decided_in_this_method": false, "net_moment_μB_per_formula_unit": 0.0, "formation_energy_with_spin_orbit_eV_per_atom": -0.176, "band_gap_with_spin_orbit_eV": 0.0, "states_at_fermi_level_with_spin_orbit_per_eV_per_atom": 0.61, "dimensions_of_bonding": 3, "is_polar": false, "nearest_neighbours_Å": {"Mn–Ga": 2.66, "Mn–Sn": 2.69, "Sc–Sn": 2.95}, "neighbours": {"Sc": "5 Sn (2 at 2.95 and 3 at 3.20 Å), 3 Ga at 3.20 Å and 12 Mn at 3.50 Å", "Mn": "1 Ga at 2.66 Å, 5 Sn at 2.69 to 2.89 Å, 4 Mn (2 at 2.73 and 2 at 2.81 Å) and 2 Sc at 3.50 Å [distorted icosahedron]", "Ga": "6 Mn at 2.66 Å, 3 Sc at 3.20 Å and 3 Sn at 3.20 Å", "Sn1": "6 Mn at 2.80 Å and 9 Sn (3 at 3.20 and 6 at 3.54 Å)", "Sn2": "6 Mn at 2.69 Å, 3 Sc at 3.20 Å and 3 Ga at 3.20 Å", "Sn3": "6 Mn at 2.82 Å and 9 Sn (3 at 3.20 and 6 at 3.54 Å)", "Sn4": "6 Mn at 2.89 Å, 1 Sc at 2.95 Å and 7 Sn (1 at 3.01 and 6 at 3.54 Å)"}, "lowest_mixture_of_other_formulas": [{"formula": "Mn3Sn2", "space_group": "Pnma", "share_of_atoms": 0.385, "formation_energy_eV_per_atom": -0.062, "structure_is_from": "the Materials Project"}, {"formula": "Mn3Ga", "space_group": "I4/mmm", "share_of_atoms": 0.308, "formation_energy_eV_per_atom": -0.172, "structure_is_from": "the Materials Project"}, {"formula": "ScSn2", "space_group": "I4_1/amd", "share_of_atoms": 0.231, "formation_energy_eV_per_atom": -0.473, "structure_is_from": "the Materials Project"}, {"formula": "Sn", "share_of_atoms": 0.077}], "energy_above_that_mixture_meV_per_atom": 9}, "structure": {"cell": {"a": 5.544, "c": 8.899}, "sites": [["Sc", "1a", 0, 0, 0], ["Mn", "6n", 0.4976, 0.5024, 0.2406], ["Ga", "1c", "1/3", "2/3", 0], ["Sn", "1d", "1/3", "2/3", 0.5], ["Sn", "1e", "2/3", "1/3", 0], ["Sn", "1f", "2/3", "1/3", 0.5], ["Sn", "2g", 0, 0, 0.3311]], "relaxed_in": "r²SCAN", "before_relaxation": {"source": "a calculated one, made by putting other elements into a structure from the Materials Project or the Crystallography Open Database and relaxing it with the learned potential PET-OMat", "space_group": "P-6m2", "cell": {"a": 5.361, "c": 8.867}, "sites": [["Sc", "1a", 0, 0, 0], ["Mn", "6n", 0.4967, 0.5033, 0.2419], ["Ga", "1c", "1/3", "2/3", 0], ["Sn", "1d", "1/3", "2/3", 0.5], ["Sn", "1e", "2/3", "1/3", 0], ["Sn", "1f", "2/3", "1/3", 0.5], ["Sn", "2g", 0, 0, 0.3267]]}}, "notes_on_the_results": {"notes": ["The formation energy is relative to hcp Sc (ferromagnetic in r²SCAN, unlike the real metal; the moments lower that metal by about 40 meV per Sc atom), antiferromagnetic δ-Mn (lower in r²SCAN than its usual form), α-Ga and grey Sn.", "The magnetic order is undecided, since the lowest states are too close to rank with confidence.", "In its magnetic order, a distortion strains the crystal by up to 0.3% and shifts atoms by up to 0.05 Å, which is averaged out in the structure that is given."]}, "run_times": {"relaxation_and_ground_state": ["The learned potential PET-OMat, first guess at the structure, which DFT may not use (13 atoms): 12 s on 4 vCPUs (Intel Xeon).", "r²SCAN single point, 2 runs (13 atoms, spin-polarised): 59 s (245 k-points, light settings) and 66 s (75 k-points) on 4 vCPUs (AMD EPYC).", "r²SCAN relaxation, 3 runs (spin-polarised): from 32 s (13 atoms, 245 k-points, 9 steps) to 50 s (26 atoms, 90 k-points, 6 steps) on 16 vCPUs (AMD EPYC), summing to 2.1 min.", "r²SCAN single point, 4 runs (13 atoms, spin-polarised, light settings): from 35 s (245 k-points) to 43 s (294 k-points) on 4 vCPUs (AMD EPYC), summing to 2.5 min.", "r²SCAN single point, 14 runs (spin-polarised): from 12 s (13 atoms, 245 k-points, light settings) to 78 s (26 atoms, 300 k-points) on 16 vCPUs (AMD EPYC), summing to 7.7 min.", "r²SCAN single point with band energies (26 atoms, 300 k-points, bands at 120 k-points, spin-polarised): 3.7 min on 16 vCPUs (AMD EPYC).", "r²SCAN single point with density of states (26 atoms, 54 k-points, 432-point k-mesh for the density of states, spin-polarised): 78 s on 16 vCPUs (AMD EPYC).", "r²SCAN+SOC single point with density of states (26 atoms, 54 k-points, 432-point k-mesh for the density of states): 5.0 min on 16 vCPUs (AMD EPYC).", "Together these used 5.6 vCPU-hours."]}}